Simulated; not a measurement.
{"formula": "LiMnAsO4", "space_group": "Pnma", "property": "effective masses", "method": {"name": "r²SCAN+U without spin–orbit coupling or phonons, as the bare bands' conductivity masses, averaged over each edge's carriers at 300 K", "program": "The DFT code and BoltzTraP2 26.3.1"}, "notes": ["A carrier's mass is the harmonic mean over directions.", "The distance to the next band is the least at one k-point, among the states within 0.1 eV of the edge.", "The moments are held in their order, which a real crystal may have lost at 300 K. Another order, even of nearly the same energy, can halve or double a heavy mass.", "These masses can depend strongly on the U, and with the same U two codes differed by a quarter in one of our tests. Real carriers in such a crystal may hop as small polarons, which are left out.", "Coordinates of k are in the reciprocal axes of the conventional cell.", "The remaining notes are on the crystal's structure and ground state.", "In our tests on oxides of divalent Mn or Ni, the gap in r²SCAN with a U was mostly too narrow, by up to 1.8 eV.", "r²SCAN+U can choose the wrong magnetic order, or give one to a crystal that really has none."], "caution": "Some of these results are doubtful; see the notes after them.", "values": {"electron_mass_mₑ": 0.48, "electron_masses_by_direction_mₑ": {"along c": 0.46, "along a": 0.48, "along b": 0.49}, "electron_density_of_states_mass_mₑ": 0.47, "effective_density_of_conduction_states_at_300_K_per_cm3": 8.1e+18, "conduction_bottom_at": "Γ", "distance_to_the_next_conduction_band_of_its_spin_eV": 1.14, "hole_mass_mₑ": 13, "hole_masses_by_direction_mₑ": {"along b": 7.9, "along c": 20, "along a": 21}, "hole_density_of_states_mass_mₑ": 11, "effective_density_of_valence_states_at_300_K_per_cm3": 9.4e+20, "valence_top_at": "zone-boundary point k = (0, 0.5, 0)", "distance_to_the_next_valence_band_of_its_spin_eV": 0.0}, "structure": {"cell": {"a": 10.734, "b": 6.164, "c": 4.916}, "sites": [["Li", "4a", 0, 0, 0], ["Mn", "4c", 0.2229, 0.25, 0.484], ["As", "4c", 0.41, 0.25, 0.9249], ["O", "4c", 0.0538, 0.25, 0.7169], ["O", "4c", 0.407, 0.25, 0.2657], ["O", "8d", 0.1639, 0.5358, 0.2753]], "relaxed_in": "r²SCAN+U (U = 1.7 eV on Mn)", "starting_structure": "a calculated one from the Materials Project"}, "ground_state": {"method": "r²SCAN+U", "program": "dft", "energy_above_hull_meV_per_atom": 0, "magnetic_order": "antiferromagnetic"}, "notes_on_the_results": {"on_the_method": {"known_error": "We have no test on magnets or on bands as narrow as its holes', whose masses depend strongly on the functional and the U, and whose real carriers often hop as small polarons."}}, "run_times": {"this_property": ["r²SCAN+U single point with band energies, 6 runs (28 atoms, 120 k-points, spin-polarised): from 24 s (bands at 4 k-points) to 2.9 min (bands at 320 k-points) on 16 vCPUs (AMD EPYC), summing to 9.5 min.", "BoltzTraP2, band interpolation and Boltzmann transport (28 atoms, 10 bands, 280 irreducible k-points): 11 s on 4 vCPUs (AMD EPYC).", "Together these used 2.5 vCPU-hours."]}}